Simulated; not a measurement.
{"formula": "MgZn6V12O24", "space_group": "P1", "property": "electric field gradients and quadrupole couplings", "method": {"name": "r²SCAN+U (U = 1 eV on V)", "program": "dft", "known_error": "In our tests on 74 crystals, none a known magnet or with a U, 83 quadrupole couplings lay typically 10% from the measured ones, but small ones can be far off, and in four salts with nearly degenerate d orbitals Fe's Mössbauer splittings were mostly 1.6 to 3 times too large."}, "notes": ["The gradients are for atoms at rest. Vzz is the tensor's principal value of largest size. A coupling is the size of eQVzz/h, for the isotope's tabulated quadrupole moment Q (Stone, IAEA, INDC(NDS)-0833, 2021). A site's number counts its element's sites in the structure's order.", "The gradients are those of the magnetic state, whose order, uneven filling of the orbitals or slight distortion can give a site a gradient or an asymmetry that the structure's symmetry forbids. Where it makes a site's atoms differ, the largest is given. An NQR line leaves out the hyperfine field of that order, which would split it.", "The remaining notes are on the crystal's structure and ground state.", "In our tests on oxides, the gap in r²SCAN with a U missed measured ones by 0.5 eV on average, and was about as often too wide as too narrow.", "r²SCAN+U can choose the wrong magnetic order, or give one to a crystal that really has none."], "caution": "Some of these results are doubtful; see the notes after them.", "values": {"sites": {"Mg": {"Vzz_1e21_V_per_m2": -0.68, "asymmetry": 0.66, "isotope": "25Mg", "quadrupole_coupling_size_MHz": 3.25, "highest_NQR_line_MHz": 0.911}, "Zn1": {"Vzz_1e21_V_per_m2": 0.52, "asymmetry": 0.4, "isotope": "67Zn", "quadrupole_coupling_size_MHz": 1.54, "highest_NQR_line_MHz": 0.449}, "Zn2": {"Vzz_1e21_V_per_m2": -2.35, "asymmetry": 0.85, "isotope": "67Zn", "quadrupole_coupling_size_MHz": 6.93, "highest_NQR_line_MHz": 1.88}, "Zn3": {"Vzz_1e21_V_per_m2": 17.7, "asymmetry": 0.05, "isotope": "67Zn", "quadrupole_coupling_size_MHz": 52.3, "highest_NQR_line_MHz": 15.7}, "Zn4": {"Vzz_1e21_V_per_m2": 3.02, "asymmetry": 0.91, "isotope": "67Zn", "quadrupole_coupling_size_MHz": 8.91, "highest_NQR_line_MHz": 2.39}, "Zn5": {"Vzz_1e21_V_per_m2": 1.77, "asymmetry": 0.22, "isotope": "67Zn", "quadrupole_coupling_size_MHz": 5.24, "highest_NQR_line_MHz": 1.56}, "Zn6": {"Vzz_1e21_V_per_m2": 0.66, "asymmetry": 0.99, "isotope": "67Zn", "quadrupole_coupling_size_MHz": 1.94, "highest_NQR_line_MHz": 0.514}, "V1": {"Vzz_1e21_V_per_m2": 3.28, "asymmetry": 0.22, "Vzz_axis": "at 69° to its shortest bond (to O)", "isotope": "51V", "quadrupole_coupling_size_MHz": 4.13, "highest_NQR_line_MHz": 0.88}, "V2": {"Vzz_1e21_V_per_m2": -7.64, "asymmetry": 0.22, "Vzz_axis": "at 77° to its shortest bond (to O)", "isotope": "51V", "quadrupole_coupling_size_MHz": 9.61, "highest_NQR_line_MHz": 2.05}, "V3": {"Vzz_1e21_V_per_m2": -4.11, "asymmetry": 0.41, "Vzz_axis": "at 80° to its shortest bond (to O)", "isotope": "51V", "quadrupole_coupling_size_MHz": 5.17, "highest_NQR_line_MHz": 1.09}, "V4": {"Vzz_1e21_V_per_m2": -7.54, "asymmetry": 0.32, "Vzz_axis": "at 75° to its shortest bond (to O)", "isotope": "51V", "quadrupole_coupling_size_MHz": 9.48, "highest_NQR_line_MHz": 2.01}, "V5": {"Vzz_1e21_V_per_m2": -7.22, "asymmetry": 0.32, "Vzz_axis": "at 75° to its shortest bond (to O)", "isotope": "51V", "quadrupole_coupling_size_MHz": 9.08, "highest_NQR_line_MHz": 1.93}, "V6": {"Vzz_1e21_V_per_m2": -7.15, "asymmetry": 0.17, "Vzz_axis": "at 75° to its shortest bond (to O)", "isotope": "51V", "quadrupole_coupling_size_MHz": 8.99, "highest_NQR_line_MHz": 1.92}, "V7": {"Vzz_1e21_V_per_m2": -3.04, "asymmetry": 0.64, "Vzz_axis": "at 64° to its shortest bond (to O)", "isotope": "51V", "quadrupole_coupling_size_MHz": 3.82, "highest_NQR_line_MHz": 0.783}, "V8": {"Vzz_1e21_V_per_m2": -6.34, "asymmetry": 0.18, "Vzz_axis": "at 78° to its shortest bond (to O)", "isotope": "51V", "quadrupole_coupling_size_MHz": 7.98, "highest_NQR_line_MHz": 1.7}, "V9": {"Vzz_1e21_V_per_m2": -6.92, "asymmetry": 0.55, "Vzz_axis": "at 62° to its shortest bond (to O)", "isotope": "51V", "quadrupole_coupling_size_MHz": 8.7, "highest_NQR_line_MHz": 1.81}, "V10": {"Vzz_1e21_V_per_m2": -7.54, "asymmetry": 0.12, "Vzz_axis": "at 66° to its shortest bond (to O)", "isotope": "51V", "quadrupole_coupling_size_MHz": 9.47, "highest_NQR_line_MHz": 2.03}, "V11": {"Vzz_1e21_V_per_m2": -6.03, "asymmetry": 0.44, "Vzz_axis": "at 79° to its shortest bond (to O)", "isotope": "51V", "quadrupole_coupling_size_MHz": 7.58, "highest_NQR_line_MHz": 1.59}, "V12": {"Vzz_1e21_V_per_m2": 5.3, "asymmetry": 0.03, "Vzz_axis": "at 54° to its shortest bond (to O)", "isotope": "51V", "quadrupole_coupling_size_MHz": 6.67, "highest_NQR_line_MHz": 1.43}, "O1": {"Vzz_1e21_V_per_m2": 2.4, "asymmetry": 0.55, "isotope": "17O", "quadrupole_coupling_size_MHz": 1.48, "highest_NQR_line_MHz": 0.423}, "O2": {"Vzz_1e21_V_per_m2": 2.26, "asymmetry": 0.63, "isotope": "17O", "quadrupole_coupling_size_MHz": 1.4, "highest_NQR_line_MHz": 0.394}, "O3": {"Vzz_1e21_V_per_m2": 2.04, "asymmetry": 0.84, "isotope": "17O", "quadrupole_coupling_size_MHz": 1.26, "highest_NQR_line_MHz": 0.343}, "O4": {"Vzz_1e21_V_per_m2": 2.21, "asymmetry": 0.88, "isotope": "17O", "quadrupole_coupling_size_MHz": 1.37, "highest_NQR_line_MHz": 0.369}, "O5": {"Vzz_1e21_V_per_m2": 2.27, "asymmetry": 0.94, "isotope": "17O", "quadrupole_coupling_size_MHz": 1.41, "highest_NQR_line_MHz": 0.376}, "O6": {"Vzz_1e21_V_per_m2": 2.41, "asymmetry": 0.49, "isotope": "17O", "quadrupole_coupling_size_MHz": 1.49, "highest_NQR_line_MHz": 0.43}, "O7": {"Vzz_1e21_V_per_m2": 2.03, "asymmetry": 0.39, "isotope": "17O", "quadrupole_coupling_size_MHz": 1.26, "highest_NQR_line_MHz": 0.366}, "O8": {"Vzz_1e21_V_per_m2": 2.01, "asymmetry": 0.7, "isotope": "17O", "quadrupole_coupling_size_MHz": 1.24, "highest_NQR_line_MHz": 0.345}, "O9": {"Vzz_1e21_V_per_m2": 1.68, "asymmetry": 0.29, "isotope": "17O", "quadrupole_coupling_size_MHz": 1.04, "highest_NQR_line_MHz": 0.307}, "O10": {"Vzz_1e21_V_per_m2": -3.57, "asymmetry": 0.86, "isotope": "17O", "quadrupole_coupling_size_MHz": 2.21, "highest_NQR_line_MHz": 0.598}, "O11": {"Vzz_1e21_V_per_m2": 1.87, "asymmetry": 0.8, "isotope": "17O", "quadrupole_coupling_size_MHz": 1.16, "highest_NQR_line_MHz": 0.317}, "O12": {"Vzz_1e21_V_per_m2": 2.46, "asymmetry": 0.53, "isotope": "17O", "quadrupole_coupling_size_MHz": 1.52, "highest_NQR_line_MHz": 0.435}, "O13": {"Vzz_1e21_V_per_m2": 2.42, "asymmetry": 0.44, "isotope": "17O", "quadrupole_coupling_size_MHz": 1.5, "highest_NQR_line_MHz": 0.433}, "O14": {"Vzz_1e21_V_per_m2": 2.48, "asymmetry": 0.47, "isotope": "17O", "quadrupole_coupling_size_MHz": 1.54, "highest_NQR_line_MHz": 0.443}, "O15": {"Vzz_1e21_V_per_m2": 2.28, "asymmetry": 0.61, "isotope": "17O", "quadrupole_coupling_size_MHz": 1.41, "highest_NQR_line_MHz": 0.399}, "O16": {"Vzz_1e21_V_per_m2": -2.71, "asymmetry": 0.71, "isotope": "17O", "quadrupole_coupling_size_MHz": 1.68, "highest_NQR_line_MHz": 0.465}, "O17": {"Vzz_1e21_V_per_m2": -1.02, "asymmetry": 0.2, "isotope": "17O", "quadrupole_coupling_size_MHz": 0.631, "highest_NQR_line_MHz": 0.188}, "O18": {"Vzz_1e21_V_per_m2": 1.91, "asymmetry": 0.72, "isotope": "17O", "quadrupole_coupling_size_MHz": 1.18, "highest_NQR_line_MHz": 0.328}, "O19": {"Vzz_1e21_V_per_m2": 2.66, "asymmetry": 0.24, "isotope": "17O", "quadrupole_coupling_size_MHz": 1.64, "highest_NQR_line_MHz": 0.488}, "O20": {"Vzz_1e21_V_per_m2": 1.89, "asymmetry": 0.7, "isotope": "17O", "quadrupole_coupling_size_MHz": 1.17, "highest_NQR_line_MHz": 0.325}, "O21": {"Vzz_1e21_V_per_m2": -2.68, "asymmetry": 0.66, "isotope": "17O", "quadrupole_coupling_size_MHz": 1.66, "highest_NQR_line_MHz": 0.465}, "O22": {"Vzz_1e21_V_per_m2": -4.11, "asymmetry": 0.23, "isotope": "17O", "quadrupole_coupling_size_MHz": 2.55, "highest_NQR_line_MHz": 0.756}, "O23": {"Vzz_1e21_V_per_m2": 2.32, "asymmetry": 0.43, "isotope": "17O", "quadrupole_coupling_size_MHz": 1.43, "highest_NQR_line_MHz": 0.416}, "O24": {"Vzz_1e21_V_per_m2": 2.27, "asymmetry": 0.57, "isotope": "17O", "quadrupole_coupling_size_MHz": 1.41, "highest_NQR_line_MHz": 0.4}}}, "structure": {"cell": {"a": 5.944, "b": 5.963, "c": 14.793, "alpha": 84.43, "beta": 90.57, "gamma": 60.1}, "sites": [["Mg", "1a", -0.0003, 0.0128, 0.0009], ["Zn", "1a", 0.0565, 0.4068, 0.2902], ["Zn", "1a", 0.4566, 0.5932, 0.7015], ["Zn", "1a", 0.4902, 0.5283, 0.9289], ["Zn", "1a", 0.5056, 0.0157, 0], ["Zn", "1a", 0.736, 0.0387, 0.3779], ["Zn", "1a", 0.7838, 0.949, 0.6189], ["V", "1a", 0.0024, 0.5042, 0.0164], ["V", "1a", 0.0288, 0.9495, 0.1754], ["V", "1a", 0.1251, 0.2681, 0.6671], ["V", "1a", 0.2573, 0.4954, 0.4983], ["V", "1a", 0.2567, 0.9964, 0.4991], ["V", "1a", 0.4006, 0.7147, 0.3338], ["V", "1a", 0.4815, 0.0579, 0.8218], ["V", "1a", 0.5384, 0.4444, 0.1586], ["V", "1a", 0.5351, 0.9473, 0.1743], ["V", "1a", 0.7625, 0.4942, 0.4983], ["V", "1a", 0.97, 0.0611, 0.8201], ["V", "1a", 0.9746, 0.5602, 0.8317], ["O", "1a", 0.0735, 0.3628, 0.4245], ["O", "1a", 0.1031, 0.84, 0.4218], ["O", "1a", 0.1236, 0.7193, 0.9187], ["O", "1a", 0.1503, 0.2037, 0.9175], ["O", "1a", 0.2273, 0.0545, 0.2528], ["O", "1a", 0.2404, 0.5908, 0.246], ["O", "1a", 0.2813, 0.4116, 0.7528], ["O", "1a", 0.2873, 0.927, 0.7547], ["O", "1a", 0.3366, 0.8293, 0.0916], ["O", "1a", 0.3649, 0.2933, 0.0888], ["O", "1a", 0.4152, 0.1494, 0.5754], ["O", "1a", 0.4452, 0.6289, 0.5704], ["O", "1a", 0.5694, 0.385, 0.4176], ["O", "1a", 0.5572, 0.8499, 0.4186], ["O", "1a", 0.6896, 0.5972, 0.2419], ["O", "1a", 0.6761, 0.1736, 0.9094], ["O", "1a", 0.6714, 0.7138, 0.919], ["O", "1a", 0.7148, 0.0852, 0.2427], ["O", "1a", 0.8054, 0.9026, 0.7521], ["O", "1a", 0.8182, 0.4062, 0.7529], ["O", "1a", 0.8482, 0.2996, 0.0867], ["O", "1a", 0.8496, 0.8297, 0.0871], ["O", "1a", 0.9594, 0.1405, 0.5778], ["O", "1a", 0.9516, 0.6016, 0.5793]], "relaxed_in": "r²SCAN+U (U = 1 eV on V)", "starting_structure": "a calculated one from the Materials Project"}, "ground_state": {"method": "r²SCAN+U", "program": "dft", "energy_above_hull_meV_per_atom": 68, "magnetic_order": "antiferromagnetic"}, "notes_on_the_results": {"notes": ["By Löwdin's projections, V10's d orbitals hold 3.30 electrons, and dxy + dx²−y² − (dxz + dyz)/2 − dz² is −0.58, with z along the axis of Vzz; V2's d orbitals hold 3.33 electrons, and dxy + dx²−y² − (dxz + dyz)/2 − dz² is −0.53, with z along the axis of Vzz; V4's d orbitals hold 3.29 electrons, and dxy + dx²−y² − (dxz + dyz)/2 − dz² is −0.54, with z along the axis of Vzz. These counts move charge from anions to cations, so they compare only between sites with like neighbours, and to about 0.03 electron. A positive imbalance makes Vzz more positive, but uneven p orbitals, which aren't counted, often outweigh it.", "Where the asymmetry is near 1, Vzz's sign and axis say little.", "The remaining notes are on the crystal's structure and ground state.", "The electrons with a U may settle in several states, and this is the lowest that a search found in this cell."]}, "run_times": {"this_property": ["r²SCAN+U single point with electric field gradients (86 atoms, 48 k-points, spin-polarised): 34 min on 16 vCPUs (AMD EPYC).", "r²SCAN+U single point (86 atoms, 48 k-points, spin-polarised): 17 min on 32 vCPUs (Intel Xeon).", "Together these used 18 vCPU-hours."]}}